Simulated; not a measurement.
{"formula": "Ba2CaAl2As4", "space_group": "C2/m", "property": "point defect", "of": {"defect": "C on As's site", "site": ["As", "4i", 0.2106, 0, 0.181]}, "method": {"name": "r²SCAN+rVV10 supercell at one k-point, searched from several starting structures in PBEsol, corrected for its size, and set against HSE06's band edges", "program": "VASP 6.6.1, with our DFT code for the band edges and the permittivity, and pydefect 0.10.1 for the correction", "known_error": "Twenty-four acceptors' levels were 0.26 eV from measured ones on average, and mostly too deep; formation energies were 0.5 eV off for Schottky and Frenkel pairs, nearly all in halides, and a like calculation of neutral oxygen vacancies was 0.8 eV off."}, "notes": ["Only the nearest neighbours are listed, so longer bonds may be left out."], "caution": "Some of these results are doubtful; see the notes after them.", "values": {"host_band_gap_eV": 0.84, "stable_charges": [0, -1], "transition_levels": [{"charges": "0/-1", "above_valence_band_eV": 0.04, "below_conduction_band_eV": 0.8, "kind": "shallow acceptor"}], "formation_energy_with_fermi_level_at_valence_band_top_eV": {"0": 2.49, "-1": 2.52}, "formation_energy_with_fermi_level_in_mid_gap_eV": 2.1, "growth_for_these_energies": {"favours_the_defect": "most", "chemical_potentials_from_elements_at_0_K_eV": {"C": 0.0, "As": -1.07}, "in_equilibrium_with": ["elemental C", "solid Ca₃Al₂As₄ (structure by analogy)", "solid Al₄C₃ from the Materials Project", "solid Ca₃AlAs₃ from the Materials Project"]}}, "structure": {"cell": {"a": 15.914, "b": 4.129, "c": 7.767, "beta": 109.65}, "sites": [["Ba", "4i", 0.1235, 0, 0.5445], ["Ca", "2a", 0, 0, 0], ["Al", "4i", 0.3296, 0, 0.0231], ["As", "4i", 0.2106, 0, 0.181], ["As", "4i", 0.475, 0, 0.2502]], "relaxed_in": "r²SCAN+rVV10", "starting_structure": "a calculated one from the Alexandria database"}, "ground_state": {"method": "r²SCAN+rVV10", "program": "our DFT code", "energy_above_hull_meV_per_atom": 5, "magnetic_order": "none"}, "notes_on_the_results": {"notes": ["Charges from +1 to −1 were calculated, in a supercell of 54 atoms whose images lie 11.0 Å apart. There, at one mean-value k-point, away from Γ, VASP relaxed nine defect structures with PBEsol, and then, with r²SCAN+rVV10, the best at each charge that the defect held. A relaxation stops, often at its first step in the second functional, once it is predicted to gain under 4 meV more in the first or 8 meV in the second, and that gain is counted. One that runs out of steps may have up to 50 meV left. The size correction (after Kumagai and Oba) uses a static permittivity of 15.1 to 17.9 by axis. Of two sites it is on the one that is lowest at a charge of −1, by 1.16 eV in PBEsol. Its other charges were started only there, and on another site its levels may differ.", "Aligned by the mean electrostatic potential, HSE06's valence-band top lies 0.21 eV below r²SCAN+rVV10's, and its conduction-band bottom 0.09 eV above r²SCAN+rVV10's, whose gap is 0.53 eV with the supercell's settings. Unless it is said below, a deep level stays put while those edges move, so its depth changes by that edge's shift.", "The level (0/−1) is shallow: no deeper state of its hole was found by a search that began in PBEsol, and a hydrogen-like model with a calculated band mass of 0.73 free-electron masses binds it by roughly 0.035 eV.", "At a charge of −1, it has 3 Al at 2.01 Å, 1 Ca at 3.20 Å and 2 Ba at 3.50 to 3.54 Å, where As had 3 Al at 2.55 to 2.58 Å, 1 Ca at 3.17 Å and 3 Ba at 3.46 to 3.54 Å (of which 1 Ba is now 4.01 Å away), and lies 0.5 Å off the site.", "These energies put the crystal 5 meV per atom above its competing phases of other formulas, which is within the functional's error, so it is taken as level with them, which narrows the chemical potentials' range or fixes them.", "The remaining notes are on the crystal's structure and ground state.", "At its size, the gap in r²SCAN+rVV10 is typically 20 to 40% too narrow, by our tests, and can be under half the real one."]}, "run_times": {"this_property": ["Our DFT code, r²SCAN single point, 2 runs (9 atoms): 9 s (48 k-points) and 16 s (160 k-points) on 4 vCPUs (AMD EPYC).", "Our DFT code, r²SCAN single point with band energies (9 atoms, 96 k-points, bands at 178 k-points): 15 s on 16 vCPUs (AMD EPYC).", "Our DFT code, r²SCAN single point with band energies, 2 runs (9 atoms, 96 k-points): 19 s (bands at 32 k-points) and 19 s (bands at 26 k-points) on 4 vCPUs (AMD EPYC).", "Our DFT code, HSE06 single point with band energies (9 atoms, 80 k-points, bands at 2 k-points): 2.4 min on 16 vCPUs (AMD EPYC).", "Our DFT code, r²SCAN single point with band energies (9 atoms, 80 k-points, bands at 4 k-points): 10 s on 4 vCPUs (AMD EPYC).", "Our DFT code, r²SCAN DFPT Γ-point phonons, permittivity and Born charges with their ground state (9 atoms, 160 k-points, further k-points of its own for the field's response): 95 s on 16 vCPUs (AMD EPYC).", "pydefect, finite-size charge corrections, 8 runs: 2 s each on 4 vCPUs (Intel Xeon), summing to 16 s.", "Its runs, timed or not, include those on the perfect crystal, and any on an element, but not those behind its hull of competing phases."]}}